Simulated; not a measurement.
{"formula": "Na2SrCeBr8", "space_group": "P2/m", "property": "relaxed structure and formation energy", "method": {"name": "r²SCAN+rVV10", "program": "dft", "known_error": "On compounds with a large volume per atom in our tests, it missed measured formation enthalpies by 0.06 eV per atom and volumes by 1.7% on average. Its competing phases and elements may have used any of our builds. Put on one zero, their energies agreed within 0.13 meV per atom in nine of ten, but about one magnetic run in fifty ended in another state."}, "notes": ["A learned potential took the relaxation's first steps, and DFT finished it. No distortion of lower symmetry was looked for, except any that an order of spins or orbitals brings, so the crystal may be unstable against one.", "The hull is built from a list of measured and predicted phases of these elements, in the same method. Most of those were relaxed by a learned potential and then loosely by DFT, which in a few left the potential's cell as it was.", "A label such as Br1 counts that element's sites, in the structure's order.", "The formation energy is relative to bcc Na, fcc Sr (ferromagnetic in r²SCAN+rVV10, unlike the real metal; the moments lower that metal by about 8 meV per Sr atom), fcc Ce and solid Br₂.", "Our list of phases has no other structure of this formula, so none was compared.", "r²SCAN leaves the 4f electron of trivalent Ce at the Fermi level, which can make an insulator a metal. A partly filled 4f shell has several states in r²SCAN, and a calculation can end in one that is up to 0.1 eV per atom above the lowest."], "caution": "Some of these results are doubtful; see the notes after them.", "structure": {"cell": {"a": 6.575, "b": 8.861, "c": 6.92, "beta": 91.61}, "sites": [["Na", "2i", 0, 0.24, 0], ["Sr", "1g", 0.5, 0, 0.5], ["Ce", "1h", 0.5, 0.5, 0.5], ["Br", "2m", 0.2384, 0, 0.1526], ["Br", "2n", 0.2518, 0.5, 0.1688], ["Br", "4o", 0.2568, 0.273, 0.6531]], "relaxed_in": "r²SCAN+rVV10", "before_relaxation": {"source": "a calculated one from the Alexandria database", "space_group": "P2/m", "cell": {"a": 6.846, "b": 9.028, "c": 7.12, "beta": 92.98}, "sites": [["Na", "2i", 0, 0.2371, 0], ["Sr", "1g", 0.5, 0, 0.5], ["Ce", "1h", 0.5, 0.5, 0.5], ["Br", "2m", 0.2309, 0, 0.1627], ["Br", "2n", 0.2437, 0.5, 0.1814], ["Br", "4o", 0.2754, 0.2745, 0.6569]]}}, "values": {"formation_energy_eV_per_atom": -1.883, "energy_above_hull_meV_per_atom": 54, "cohesive_energy_eV_per_atom": 3.58, "band_gap_eV": 0.61, "gap_is_direct": true, "least_direct_gap_eV": 0.61, "density_g_per_cm3": 3.76, "volume_Å3_per_atom": 33.58, "magnetic_order": "none", "dimensions_of_bonding": 3, "is_polar": false, "nearest_neighbours_Å": {"Ce–Br": 2.78, "Na–Br": 2.83, "Sr–Br": 2.92}, "neighbours": {"Na": "6 Br (2 at 2.83, 2 at 2.99 and 2 at 3.05 Å) [NaBr₆ octahedron, angles 82 to 98°]", "Sr": "6 Br (2 at 2.92 and 4 at 3.10 Å) [SrBr₆ octahedron, angles 78 to 102°]", "Ce": "6 Br (2 at 2.78 and 4 at 2.80 Å) [CeBr₆ octahedron]", "Br1": "2 Na at 2.83 Å and 1 Sr at 2.92 Å", "Br2": "1 Ce at 2.78 Å and 2 Na at 3.05 Å", "Br3": "1 Ce at 2.80 Å, 1 Na at 2.99 Å and 1 Sr at 3.10 Å"}, "lowest_mixture_of_other_formulas": [{"formula": "CeBr4", "space_group": "I4_1/a", "share_of_atoms": 0.417, "formation_energy_eV_per_atom": -1.754, "structure_is_by_analogy": true}, {"formula": "NaBr", "space_group": "Fm-3m", "share_of_atoms": 0.333, "formation_energy_eV_per_atom": -1.8, "structure_is_from": "the Materials Project"}, {"formula": "SrBr2", "space_group": "P4/n", "share_of_atoms": 0.25, "formation_energy_eV_per_atom": -2.424, "structure_is_from": "the Materials Project"}], "energy_above_that_mixture_meV_per_atom": 54}, "notes_on_the_results": {"notes": ["With a gap as narrow as this crystal's, r²SCAN+rVV10 can put the wrong valley lowest, as it does in Ge.", "Through its 6 Br, Na shares edges with 2 Na, and corners with 4 Sr and 4 Ce. Through its 6 Br, Sr shares edges with 2 Ce, and corners with 8 Na. Through its 6 Br, Ce shares edges with 2 Sr, and corners with 8 Na.", "No moments survive from a start with parallel spins.", "The band gap is direct, at the zone-boundary point k = (0, 0.5, 0). The conduction bands are as low at the zone-boundary point k = (0.5, 0, −0.5), to within 0.01 eV. Here k is in the reciprocal axes of the conventional cell.", "At its size, the gap in r²SCAN+rVV10 is typically 20 to 40% too narrow, by our tests, and can be under half the real one.", "Its Ce comes out tetravalent, with no moment, which is doubtful in a compound without N, O, F or Cl: in our tests Ce was trivalent in all 30 such compounds that had a gap and a measured structure, though most of their formulas ask for that. So the real crystal, if it exists, may have moments on Ce, and then a narrower gap or none, whatever the method's usual error."]}, "run_times": {"relaxation_and_ground_state": ["The learned potential PET-MAD, first guess at the structure, which DFT may not use (12 atoms): 14 s on 4 vCPUs (AMD EPYC).", "r²SCAN+rVV10 single point (12 atoms, 24 k-points, spin-polarised): 24 s on 4 vCPUs (Intel Xeon).", "r²SCAN+rVV10 single point, 2 runs (12 atoms): 10 s (96 k-points) and 13 s (128 k-points) on 16 vCPUs (Intel Xeon).", "r²SCAN+rVV10 relaxation (12 atoms, 54 k-points, 8 steps): 12 s on 16 vCPUs (Intel Xeon).", "r²SCAN+rVV10 single point with band energies, 2 runs (12 atoms, 60 k-points): 9 s (bands at 46 k-points) and 29 s (bands at 124 k-points) on 16 vCPUs (Intel Xeon).", "Together these used 22 vCPU-minutes."]}}